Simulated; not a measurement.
{"formula": "Ba8Sb5H", "space_group": "I-4", "property": "orbital make-up of the electronic states", "method": {"name": "r²SCAN+rVV10, with Löwdin's projections of the states", "program": "our DFT code", "known_error": "In our tests on 61 crystals, our DFT code and VASP agreed within 0.05 eV on a centre and 1 point on a share nine times in ten, but another choice of orbitals often changes a share by 10 to 60% of itself, and typically moves a centre by 0.1 eV, or by 0.3 for an early metal's d and 0.7 for a metal's p."}, "notes": ["Our DFT code projects the states on free atoms' orbitals, made orthogonal by Löwdin's method, and our own script averages over energy, so counts and shares are approximate.", "A shell's centre is the mean energy of the middle 80% of its filled states, over all its element's atoms, and its marks are the means around their 10% and 90% points. Its count includes its share of the bonds, so a formally empty shell has one too.", "Energies are from the valence-band top, and states are counted down to −12 eV, or −17 for Ba 5p, Sb 5s and Sb 5p. A shell may have gaps between its marks, so its centre is a mean and needn't be a level. Weight in a distant band can pull a mark far out, and the centre too.", "The shares of the highest filled and the lowest empty state are means over any states that are degenerate with them. Those within 0.3 eV can differ, since a flatter band nearby can outweigh that state.", "The rest of the states lies in shells that aren't named, such as most elements' outer s, or in no orbital, as between the atoms. Most metals' empty p shells aren't projected on, so their neighbours' counts and shares take in part of that weight.", "The empty d shell of Ba is projected on for the shares, and not for the counts.", "The d shell of Ba is wide enough to take in part of the neighbours' states, so its weight in the filled states can be too high.", "These states are calculated without spin–orbit coupling, which would split Ba 5p and Sb 5p.", "The remaining notes are on the crystal's structure and ground state.", "The gap in r²SCAN+rVV10 is typically 20 to 30% too narrow, by our tests.", "With spin–orbit coupling a gap in r²SCAN+rVV10 is usually too narrow, so it needn't be nearer the real one than the gap without."], "values": {"filled_shells": {"Ba 5p": {"electrons_per_atom": 6.0, "centre_eV": -13.49, "lower_mark_eV": -13.8, "upper_mark_eV": -13.2}, "Sb 5s": {"electrons_per_atom": 1.8, "centre_eV": -7.7, "lower_mark_eV": -8.0, "upper_mark_eV": -7.5}, "Sb 5p": {"electrons_per_atom": 5.0, "centre_eV": -0.9, "lower_mark_eV": -1.7, "upper_mark_eV": -0.3}, "H 1s": {"electrons_per_atom": 1.6, "centre_eV": -2.52, "lower_mark_eV": -2.7, "upper_mark_eV": -1.5}}, "shares_within_0.3_eV_of_the_valence_band_top_percent": {"Sb 5p": 72, "Ba 5d": 23, "the rest": 4}, "shares_within_0.3_eV_of_the_conduction_band_bottom_percent": {"Ba 5d": 86, "Sb 5p": 4, "Sb 5s": 1, "the rest": 9}, "shares_of_the_highest_filled_state_percent": {"Sb 5p": 76, "Ba 5d": 19, "the rest": 5}, "shares_of_the_lowest_empty_state_percent": {"Ba 5d": 92, "Sb 5p": 2, "H 1s": 1, "the rest": 5}}, "structure": {"cell": {"a": 10.345, "c": 10.455}, "sites": [["Ba", "8g", 0.0716, 0.1796, 0.3], ["Ba", "8g", 0.0747, 0.3176, 0.9348], ["Sb", "2a", 0, 0, 0], ["Sb", "8g", 0.1274, 0.2482, 0.6201], ["H", "2c", 0, 0.5, 0.25]], "relaxed_in": "r²SCAN+rVV10", "starting_structure": "a calculated one from the Alexandria database"}, "ground_state": {"method": "r²SCAN+rVV10", "program": "our DFT code", "energy_above_hull_meV_per_atom": 46, "magnetic_order": "none"}, "notes_on_the_results": {"notes": ["The highest energy at which Ba 5p holds most of the states is −13.16 eV, and the next band begins 4.95 eV above that."]}, "run_times": {"this_property": ["Our DFT code, r²SCAN+rVV10 single point with density of states, 2 runs (14 atoms, 4×4×4 k-mesh, 8×8×8 k-mesh for the density of states): 2.1 to 3.0 min each on 16 vCPUs (Intel Xeon).", "Of these, the runs added for the analysis of the shells (methods run: r²SCAN+rVV10) used 34 vCPU-minutes.", "Of these, the runs added for the analysis of the band edges (methods run: r²SCAN+rVV10) used 48 vCPU-minutes.", "A calculation may also rest on runs that weren't added for it."]}}